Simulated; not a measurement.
{"formula": "Rb2BaCr2O8", "space_group": "R-3m", "property": "electric field gradients and quadrupole couplings", "method": {"name": "r²SCAN", "program": "dft", "known_error": "In our tests on 74 crystals, 83 quadrupole couplings of various elements lay typically 10% from the measured ones, and within 25% four times in five, though small ones can be far off."}, "notes": ["The gradients are for atoms at rest. Vzz is the tensor's principal value of largest size. A coupling is the size of eQVzz/h, for the isotope's tabulated quadrupole moment Q (Stone, IAEA, INDC(NDS)-0833, 2021). A site's number counts its element's sites in the structure's order.", "The remaining notes are on the crystal's structure and ground state.", "In a chromate or an alkali metal's vanadate, the gap in r²SCAN can be too wide, as four were by 15 to 23% in our tests."], "values": {"sites": {"Rb": {"Vzz_1e21_V_per_m2": -2.29, "asymmetry": 0.0, "Vzz_axis": "along c (towards a neighbouring O)", "isotope": "87Rb", "quadrupole_coupling_size_MHz": 7.41, "highest_NQR_line_MHz": 3.7}, "Ba": {"Vzz_1e21_V_per_m2": -18.6, "asymmetry": 0.0, "isotope": "137Ba", "quadrupole_coupling_size_MHz": 106, "highest_NQR_line_MHz": 53.1}, "Cr": {"Vzz_1e21_V_per_m2": 0.42, "asymmetry": 0.0, "isotope": "53Cr", "quadrupole_coupling_size_MHz": 1.52, "highest_NQR_line_MHz": 0.759}, "O1": {"Vzz_1e21_V_per_m2": 2.41, "asymmetry": 0.0, "isotope": "17O", "quadrupole_coupling_size_MHz": 1.49, "highest_NQR_line_MHz": 0.447}, "O2": {"Vzz_1e21_V_per_m2": 3.22, "asymmetry": 0.11, "isotope": "17O", "quadrupole_coupling_size_MHz": 1.99, "highest_NQR_line_MHz": 0.596}}}, "structure": {"cell": {"a": 5.788, "c": 22.318}, "sites": [["Rb", "6c", 0, 0, 0.2007], ["Ba", "3a", 0, 0, 0], ["Cr", "6c", 0, 0, 0.4027], ["O", "6c", 0, 0, 0.3295], ["O", "18h", 0.1548, 0.8452, 0.5731]], "relaxed_in": "r²SCAN", "starting_structure": "a calculated one from the Materials Cloud three-dimensional crystals database, as copied in the data set Massive Atomic Diversity"}, "ground_state": {"method": "r²SCAN", "program": "dft", "energy_above_hull_meV_per_atom": 0, "magnetic_order": "none"}, "run_times": {"this_property": ["r²SCAN single point with electric field gradients (13 atoms, 196 k-points): 12 s on 4 vCPUs (AMD EPYC)."]}}